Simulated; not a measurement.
{"formula": "C9H11N3O4", "space_group": "P2_1", "property": "electric field gradients and quadrupole couplings", "method": {"name": "r²SCAN+rVV10", "program": "dft", "known_error": "In our tests on 74 crystals, 83 quadrupole couplings of various elements lay typically 10% from the measured ones, and within 25% four times in five, though small ones can be far off."}, "notes": ["The gradients are for atoms at rest. Vzz is the tensor's principal value of largest size. A coupling is the size of eQVzz/h, for the isotope's tabulated quadrupole moment Q (Stone, IAEA, INDC(NDS)-0833, 2021). A site's number counts its element's sites in the structure's order.", "Our tests had no ²H, and no ¹⁴N in a molecule. Where water or a CH₃, NH₃ or NH₄ group turns, a measured coupling is an average, and can be far smaller.", "The remaining notes are on the crystal's structure and ground state.", "In a crystal of molecules, the gap in r²SCAN+rVV10 was typically 35 to 45% narrower than by G₀W₀ in our tests."], "caution": "Some of these results are doubtful; see the notes after them.", "values": {"sites": {"C1": {"Vzz_1e21_V_per_m2": 3.65, "asymmetry": 0.28}, "C2": {"Vzz_1e21_V_per_m2": 3.19, "asymmetry": 0.55}, "C3": {"Vzz_1e21_V_per_m2": 3.63, "asymmetry": 0.73}, "C4": {"Vzz_1e21_V_per_m2": 3.51, "asymmetry": 0.43}, "C5": {"Vzz_1e21_V_per_m2": -2.86, "asymmetry": 0.63}, "C6": {"Vzz_1e21_V_per_m2": -2.84, "asymmetry": 0.7}, "C7": {"Vzz_1e21_V_per_m2": 0.89, "asymmetry": 0.85}, "C8": {"Vzz_1e21_V_per_m2": 4.19, "asymmetry": 0.05}, "C9": {"Vzz_1e21_V_per_m2": -0.98, "asymmetry": 0.95}, "H1": {"Vzz_1e21_V_per_m2": 1.65, "asymmetry": 0.19, "isotope": "2H", "quadrupole_coupling_size_MHz": 0.114, "highest_NQR_line_MHz": 0.091}, "H2": {"Vzz_1e21_V_per_m2": 2.87, "asymmetry": 0.04, "isotope": "2H", "quadrupole_coupling_size_MHz": 0.199, "highest_NQR_line_MHz": 0.151}, "H3": {"Vzz_1e21_V_per_m2": 3.46, "asymmetry": 0.16, "isotope": "2H", "quadrupole_coupling_size_MHz": 0.239, "highest_NQR_line_MHz": 0.189}, "H4": {"Vzz_1e21_V_per_m2": 3.07, "asymmetry": 0.17, "isotope": "2H", "quadrupole_coupling_size_MHz": 0.212, "highest_NQR_line_MHz": 0.168}, "H5": {"Vzz_1e21_V_per_m2": 2.82, "asymmetry": 0.03, "isotope": "2H", "quadrupole_coupling_size_MHz": 0.195, "highest_NQR_line_MHz": 0.148}, "H6": {"Vzz_1e21_V_per_m2": 2.13, "asymmetry": 0.24, "isotope": "2H", "quadrupole_coupling_size_MHz": 0.147, "highest_NQR_line_MHz": 0.12}, "H7": {"Vzz_1e21_V_per_m2": 3.2, "asymmetry": 0.2, "isotope": "2H", "quadrupole_coupling_size_MHz": 0.221, "highest_NQR_line_MHz": 0.177}, "H8": {"Vzz_1e21_V_per_m2": 2.78, "asymmetry": 0.05, "isotope": "2H", "quadrupole_coupling_size_MHz": 0.192, "highest_NQR_line_MHz": 0.146}, "H9": {"Vzz_1e21_V_per_m2": 2.89, "asymmetry": 0.11, "isotope": "2H", "quadrupole_coupling_size_MHz": 0.2, "highest_NQR_line_MHz": 0.155}, "H10": {"Vzz_1e21_V_per_m2": 2.83, "asymmetry": 0.11, "isotope": "2H", "quadrupole_coupling_size_MHz": 0.196, "highest_NQR_line_MHz": 0.152}, "H11": {"Vzz_1e21_V_per_m2": 3.32, "asymmetry": 0.17, "isotope": "2H", "quadrupole_coupling_size_MHz": 0.229, "highest_NQR_line_MHz": 0.182}, "O1": {"Vzz_1e21_V_per_m2": 11.8, "asymmetry": 0.07, "isotope": "17O", "quadrupole_coupling_size_MHz": 7.33, "highest_NQR_line_MHz": 2.2}, "O2": {"Vzz_1e21_V_per_m2": -12.3, "asymmetry": 0.57, "isotope": "17O", "quadrupole_coupling_size_MHz": 7.58, "highest_NQR_line_MHz": 2.16}, "O3": {"Vzz_1e21_V_per_m2": -11.8, "asymmetry": 0.73, "isotope": "17O", "quadrupole_coupling_size_MHz": 7.28, "highest_NQR_line_MHz": 2.01}, "O4": {"Vzz_1e21_V_per_m2": -14.4, "asymmetry": 0.24, "isotope": "17O", "quadrupole_coupling_size_MHz": 8.93, "highest_NQR_line_MHz": 2.65}, "N1": {"Vzz_1e21_V_per_m2": -7.65, "asymmetry": 0.4, "Vzz_axis": "at 76° to the line to its nearest atom, an H", "isotope": "14N", "quadrupole_coupling_size_MHz": 3.78, "highest_NQR_line_MHz": 3.22}, "N2": {"Vzz_1e21_V_per_m2": -4.74, "asymmetry": 0.84, "Vzz_axis": "at 89° to the line to its nearest atom, an H", "isotope": "14N", "quadrupole_coupling_size_MHz": 2.34, "highest_NQR_line_MHz": 2.25}, "N3": {"Vzz_1e21_V_per_m2": -7.73, "asymmetry": 0.37, "Vzz_axis": "at 82° to the line to its nearest atom, an H", "isotope": "14N", "quadrupole_coupling_size_MHz": 3.82, "highest_NQR_line_MHz": 3.22}}}, "structure": {"cell": {"a": 3.611, "b": 13.386, "c": 9.903, "beta": 101.5}, "sites": [["C", "2a", 0.0019, -0.0033, 0.268], ["C", "2a", -0.0213, 0.3465, 0.5886], ["C", "2a", 0.0208, 0.2885, 0.4656], ["C", "2a", 0.0682, 0.4427, 0.6074], ["C", "2a", 0.2869, 0, 0.8686], ["C", "2a", 0.3673, 0.1619, 0.9726], ["C", "2a", 0.3958, 0.0352, 0.751], ["C", "2a", 0.5073, 0.6356, 0.253], ["C", "2a", 0.5218, 0.7, 0.1449], ["H", "2a", 0.0589, 0.6539, 0.6132], ["H", "2a", 0.1335, 0.8073, 0.3327], ["H", "2a", 0.0682, 0.8908, 0.9693], ["H", "2a", 0.066, 0.8675, 0.7988], ["H", "2a", 0.1788, 0.4851, 0.5306], ["H", "2a", 0.2013, 0.031, 0.0617], ["H", "2a", 0.2576, 0.1823, 0.1649], ["H", "2a", 0.4178, 0.6632, 0.3443], ["H", "2a", 0.41, 0.9842, 0.6675], ["H", "2a", 0.4533, 0.7786, 0.149], ["H", "2a", 0.4538, 0.2847, 0.0936], ["O", "2a", 0.0983, 0.6961, 0.5291], ["O", "2a", 0.0707, 0.947, 0.1685], ["O", "2a", -0.0022, 0.0916, 0.2703], ["O", "2a", 0.1558, 0.3228, 0.3709], ["N", "2a", 0.1911, 0.9032, 0.8873], ["N", "2a", 0.2831, 0.0632, 0.9754], ["N", "2a", 0.3271, 0.2168, 0.0818]], "relaxed_in": "r²SCAN+rVV10", "starting_structure": "a measured one from the Crystallography Open Database"}, "ground_state": {"method": "r²SCAN+rVV10", "program": "dft", "energy_above_hull_meV_per_atom": 163, "magnetic_order": "none"}, "notes_on_the_results": {"notes": ["By Löwdin's projections, N1's p orbital along the axis of Vzz holds 1.68 electrons, and the two across it 1.28 each on average; N2's p orbital along the axis of Vzz holds 1.51 electrons, and the two across it 1.26 each on average; N3's p orbital along the axis of Vzz holds 1.67 electrons, and the two across it 1.29 each on average. These counts move charge from anions to cations, so they compare only between sites with like neighbours, and to about 0.03 electron. In our tests such counts followed large changes of a gradient, but not always those of about 10%.", "Where the asymmetry is near 1, Vzz's sign and axis say little.", "The remaining notes are on the crystal's structure and ground state.", "Its volume ends 7% smaller than in the measured structure from which it began. The calculation leaves out thermal and zero-point expansion."]}, "run_times": {"this_property": ["r²SCAN+rVV10 single point with electric field gradients (54 atoms, 80 k-points): 28 s on 16 vCPUs (AMD EPYC).", "r²SCAN+rVV10 single point (54 atoms, 80 k-points): 38 s on 16 vCPUs (AMD EPYC).", "Together these used 18 vCPU-minutes."]}}